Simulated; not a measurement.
{"formula": "Cs3PtP2", "space_group": "C2/c", "property": "Bader charges", "method": {"name": "r²SCAN+rVV10, with Bader's analysis of the density", "program": "our DFT code", "known_error": "In our tests on over 100 crystals, our DFT code's and VASP's mean charges of an element differed by 0.01 e in the median, and by about 0.3 e at most, in perchlorates, where our DFT code's match a calculation with all the electrons."}, "notes": ["A Bader charge is not an oxidation state: in a salt it's usually smaller, and in an alloy it also counts how the atoms share the space.", "Our own script averages the atoms' charges, and gives any maximum of the density on a bond between two like atoms of a non-metal or metalloid to those atoms.", "Electrons between the atoms, as in an electride, count as an atom's unless the density has a maximum there.", "The values leave out spin–orbit coupling."], "caution": "The crystal's structure or ground state is in some doubt; see the notes after the results.", "values": {"mean_charges_e": {"Cs": 0.71, "Pt": -0.83, "P": -0.65}, "mean_basin_volumes_Å3": {"Cs": 37.2, "Pt": 35.0, "P": 28.3}}, "structure": {"cell": {"a": 10.381, "b": 10.4, "c": 7.555, "beta": 95.06}, "sites": [["Cs", "4e", 0, 0.1077, 0.25], ["Cs", "8f", 0.1651, 0.4346, 0.4705], ["Pt", "4e", 0, 0.7666, 0.25], ["P", "8f", 0.2107, 0.2374, 0.8625]], "relaxed_in": "r²SCAN+rVV10", "starting_structure": "a calculated one from the Alexandria database"}, "ground_state": {"method": "r²SCAN+rVV10", "program": "our DFT code", "energy_above_hull_meV_per_atom": 40, "magnetic_order": "none"}, "notes_on_the_results": {"notes": ["The remaining notes are on the crystal's structure and ground state.", "The ground state's bands, in r²SCAN+rVV10, touch or overlap only slightly, and that functional can close a real gap."]}, "run_times": {"this_property": ["Our DFT code, r²SCAN+rVV10 single point with Bader charges (12 atoms, 240 k-points): 12 s on 16 vCPUs (AMD EPYC)."]}}